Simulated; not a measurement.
{"formula": "Tl3InCr2Se6", "space_group": "C2/m", "property": "band gap", "method": {"name": "HSE06, without phonons or spin–orbit coupling", "program": "dft", "known_error": "In our tests HSE06 left no gap in two magnets that are measured to have one of about 1 eV or more."}, "notes": ["The calculation keeps the crystal's symmetry, so it could miss a gap that needs orbitals or charges to order, or atoms to pair.", "The remaining notes are on the crystal's structure and ground state.", "Without a U, r²SCAN+rVV10 can turn an insulating sulfide or selenide with moments into a metal, as r²SCAN did GaV₄S₈ in our tests, though most such metals had no gap in HSE06 either.", "r²SCAN+rVV10 can give a metal moments that are too large, or that the real one lacks, and can choose the wrong order."], "values": {"band_gap_eV": 0.0}, "structure": {"cell": {"a": 6.684, "b": 11.574, "c": 7.856, "beta": 106.37}, "sites": [["Tl", "2a", 0, 0, 0], ["Tl", "4g", 0, 0.3412, 0], ["In", "2d", 0, 0.5, 0.5], ["Cr", "4h", 0, 0.167, 0.5], ["Se", "4i", 0.2086, 0, 0.6816], ["Se", "8j", 0.2394, 0.3236, 0.6892]], "relaxed_in": "r²SCAN+rVV10", "starting_structure": "a calculated one from the Alexandria database"}, "ground_state": {"method": "r²SCAN+rVV10", "program": "dft", "energy_above_hull_meV_per_atom": 21, "band_gap_eV": 0.0, "band_gap_with_spin_orbit_eV": 0.0, "magnetic_order": "ferromagnetic"}, "notes_on_the_results": {"notes": ["The valence and conduction bands overlap, by at least 0.20 eV.", "It isn't counted as a half-metal in HSE06: the minority spin has a gap of 0.44 eV, but the Fermi level lies at or beyond its lower edge."]}, "run_times": {"this_property": ["HSE06 single point with band energies, 2 runs (12 atoms, 48 k-points, bands at 5 k-points, spin-polarised): 78 to 92 s each on 16 vCPUs (Intel Xeon).", "PBEsol+U single point, 6 runs (12 atoms, 12 k-points, spin-polarised): 7 to 19 s each on 4 vCPUs (Intel Xeon), summing to 79 s.", "PBEsol+U search for the lowest filling of the orbitals (12 atoms, 12 k-points, spin-polarised, light settings): 2.0 min on 4 vCPUs (Intel Xeon).", "Together these used 58 vCPU-minutes."]}}